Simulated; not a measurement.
{"formula": "Na2CdSiS4", "space_group": "I-4", "property": "effective masses", "method": {"name": "r²SCAN without spin–orbit coupling or phonons, as the bare bands' conductivity masses, averaged over each edge's carriers at 300 K", "program": "The DFT code and BoltzTraP2 26.3.1", "known_error": "In our tests against HSE06 with spin–orbit coupling, r²SCAN's mean masses were 8% off for the electrons of 12 semiconductors and 13% off for the holes of nine, which were mostly too light."}, "notes": ["A carrier's mass is the harmonic mean over directions.", "The distance to the next band is the least at one k-point, among the states within 0.1 eV of the edge.", "Coordinates of k are in the reciprocal axes of the conventional cell.", "The remaining notes are on the crystal's structure and ground state.", "The gap in r²SCAN is typically 20 to 30% too narrow, by our tests."], "values": {"electron_mass_mₑ": 0.34, "electron_density_of_states_mass_mₑ": 0.33, "effective_density_of_conduction_states_at_300_K_per_cm3": 4.7e+18, "conduction_bottom_at": "Γ", "distance_to_the_next_conduction_band_eV": 0.92, "hole_mass_mₑ": 1.7, "hole_masses_by_direction_mₑ": {"in the ab plane": 1.6, "along c": 1.9}, "hole_density_of_states_mass_mₑ": 2.7, "effective_density_of_valence_states_at_300_K_per_cm3": 1.1e+20, "valence_top_at": "zone-boundary point k = (0.5, 0.5, 0)", "distance_to_the_next_valence_band_eV": 0.22}, "structure": {"cell": {"a": 6.317, "c": 9.669}, "sites": [["Na", "2a", 0, 0, 0], ["Na", "2c", 0, 0.5, 0.25], ["Cd", "2b", 0, 0, 0.5], ["Si", "2d", 0, 0.5, 0.75], ["S", "8g", 0.192, 0.2867, 0.6339]], "relaxed_in": "r²SCAN", "starting_structure": "a calculated one, made by putting other elements into a structure from the Materials Project or the Crystallography Open Database and relaxing it with the learned potential PET-OMat"}, "ground_state": {"method": "r²SCAN", "program": "dft", "energy_above_hull_meV_per_atom": 20, "magnetic_order": "none"}, "notes_on_the_results": {"notes": ["The remaining notes are on the crystal's structure and ground state.", "The crystal's relaxation began in space group C2 with 8 atoms in the primitive cell, and ended within 0.03 Å of the higher symmetry of space group I-4."]}, "run_times": {"this_property": ["r²SCAN single point with band energies (8 atoms, 48 k-points, bands at 92 k-points): 32 s on 4 vCPUs (Intel Xeon).", "r²SCAN single point with band energies, 4 runs (8 atoms, 48 k-points): from 10 s to 23 s (both of those: bands at 320 k-points) on 16 vCPUs (Intel Xeon), summing to 69 s.", "BoltzTraP2, band interpolation and Boltzmann transport (8 atoms, 4 bands, 614 irreducible k-points): 8 s on 4 vCPUs (AMD EPYC).", "Together these used 21 vCPU-minutes."]}}